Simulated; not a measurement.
{"material": "amorphous Al₇₄Hf₁₆Lu₁₀ oxide", "family": "amorphous high-κ oxides", "design": {"base": "Al", "second": "Hf", "second_percent": 16, "third": "Lu", "third_percent": 10, "fourth": null, "fourth_percent": 0, "nitrogen": 0}, "nominal_atomic_percent": {"Al": 28.68, "Hf": 6.2, "Lu": 3.88, "O": 61.24}, "method": "One cell of this glass, which learned potentials quenched from the melt and DFT then relaxed. One cell's values scatter about the glass's. Springs kept the hot anions from pairing. So fast a quench leaves more disorder than a real glass has, and the composition may really crystallise or unmix. VASP then calculated the cells in r²SCAN+rVV10 at one k-point, without spin. A cell counts as relaxed if no force is over 0.15 eV/Å. A learned potential proposes how the ions follow a strain or a field, and directions in which it slides are pinned. That can leave one cell's modulus a fifth too high. The moduli are Voigt's averages, an upper bound. Neighbours are counted within 1.32 times the cation's usual distance to its three nearest anions, and their means are over the cations. The mean bond length averages each kind of bond's median. The formation energy is from the elements' crystals and molecules, whose runs had their own cutoff and k-meshes, with no correction. The electrons' responses are plain r²SCAN's. The spectrum is of independent electrons on a finer mesh, with the empty bands raised by HSE06's shift. Tauc's line is fitted where α is 30,000 to 200,000 per cm, and no gap is given where it ends well below the cells' lowest transitions. The index is at 633 nm, from ε∞ in a finite field, with that spectrum's dispersion.", "check_against_measurements": {"summary": "Against measurements on dense films and bulk glasses of oxides and oxynitrides, this method's mean error, and its root-mean-square error in a change, were: density 1% low and 5% (45 cases); Young's modulus 18% low and 21% (29 cases); index 1% high and 3% (34 cases); dielectric constant κ 3% low and 37% (76 cases); Tauc gap 13% low and 23% (31 cases, and 1 with no value). Over amorphous materials of all sorts, they were 1% high and 2% for 50 bond lengths, and 1% high and 13% for 53 coordination numbers. No formation energy or thermal conductivity was compared.", "properties": {"density": {"bar": "met", "least_change_taken_as_resolved": "12%"}, "Young's modulus": {"bar": "missed, with an error in a change of 21% (23% among films), against a bar of 11% and 64% for predicting no change", "least_change_taken_as_resolved": "26%"}, "refractive index": {"bar": "missed, with an error in a change of 4.1% among films, against a bar of 3.5% and 19% for predicting no change", "least_change_taken_as_resolved": "7%"}, "dielectric constant κ": {"bar": "missed, with an error in a change of 37% (45% among films), against a bar of 15% and 90% for predicting no change", "least_change_taken_as_resolved": "57%"}, "Tauc gap": {"bar": "missed, with an error in a change of 23%, against a bar of 9% and 39% for predicting no change", "least_change_taken_as_resolved": "26%"}, "mean bond length": {"bar": "missed, with an error in a change of 2.7% among films, against a bar of 2% and 22% for predicting no change", "least_change_taken_as_resolved": "4%"}, "mean coordination number": {"bar": "missed, with an error in a change of 13% (15% among films), against a bar of 10% and 69% for predicting no change", "least_change_taken_as_resolved": "17%"}}}, "atoms_in_the_cell": {"Al": 30, "Hf": 6, "Lu": 4, "O": 63}, "density_g_per_cm3": 5.12, "youngs_modulus_gpa": 143.578, "mean_coordination": 5.0, "mean_bond_length_angstrom": 1.923, "formation_energy_ev_per_atom": -3.361, "bulk_modulus_gpa": 117.824, "shear_modulus_gpa": 55.354, "failures": [], "structure_from_the_learned_potential": {"cubic_cell_side_angstrom": 10.535, "positions_angstrom": {"Al": [[1.865, 3.627, 6.616], [9.483, 3.009, 5.377], [0.123, 10.047, 0.57], [6.146, 3.213, 5.782], [3.155, 10.45, 0.035], [6.726, 1.502, 3.133], [10.217, 4.058, 2.727], [3.104, 2.926, 9.54], [4.914, 10.067, 2.935], [7.342, 2.891, 0.46], [9.901, 5.756, 6.473], [3.62, 1.653, 1.98], [10.045, 0.837, 7.821], [2.459, 0.97, 6.864], [2.391, 2.914, 4.119], [10.178, 2.978, 10.332], [9.836, 6.995, 1.215], [0.932, 5.3, 9.041], [9.43, 1.285, 2.278], [8.411, 8.939, 7.484], [3.626, 7.93, 1.908], [3.682, 8.73, 5.677], [0.961, 8.854, 6.932], [7.585, 5.014, 4.621], [3.002, 6.593, 7.523], [1.716, 8.141, 9.97], [5.639, 1.353, 8.733], [9.185, 0.413, 4.82], [7.903, 10.531, 9.943], [8.402, 5.452, 9.363]], "Hf": [[5.284, 4.978, 9.677], [5.981, 10.382, 6.204], [7.027, 7.528, 1.49], [6.245, 6.561, 6.876], [1.764, 9.86, 3.542], [5.268, 4.574, 2.653]], "Lu": [[5.452, 8.602, 9.386], [2.092, 4.919, 1.279], [2.156, 6.13, 4.305], [9.287, 7.969, 4.609]], "O": [[7.005, 1.555, 9.9], [5.791, 1.842, 6.833], [9.126, 4.48, 3.978], [1.122, 3.865, 10.018], [0.072, 4.059, 6.303], [4.621, 6.51, 8.26], [1.54, 6.401, 10.211], [7.985, 9.615, 5.837], [3.608, 3.39, 2.48], [0.019, 5.514, 1.73], [5.373, 8.472, 2.222], [7.83, 2.372, 2.018], [8.189, 6.289, 5.824], [9.856, 5.645, 8.324], [6.557, 10.272, 8.192], [1.797, 2.061, 5.637], [10.313, 2.741, 1.523], [10.4, 9.727, 4.508], [10.215, 1.965, 9.015], [6.765, 5.853, 3.16], [4.899, 2.957, 9.084], [1.033, 0.024, 7.387], [9.324, 1.388, 6.317], [0.465, 0.109, 2.168], [2.964, 1.74, 0.328], [5.332, 1.091, 2.05], [2.925, 4.236, 5.262], [7.85, 3.551, 5.8], [5.861, 4.998, 5.629], [2.659, 1.291, 3.433], [8.172, 0.365, 3.348], [1.984, 7.946, 8.124], [2.025, 5.154, 7.671], [3.359, 10.137, 1.796], [3.854, 10.39, 6.571], [6.918, 5.176, 8.417], [6.02, 3.064, 3.949], [5.874, 0.333, 4.294], [3.815, 9.254, 4.029], [3.385, 6.941, 5.875], [1.986, 7.932, 2.731], [8.612, 3.879, 10.206], [9.148, 0.413, 0.6], [2.532, 2.442, 7.93], [3.76, 6.072, 2.414], [9.91, 1.986, 3.976], [9.898, 8.125, 6.934], [7.063, 9.129, 0.171], [7.294, 7.748, 8.117], [8.436, 6.551, 0.201], [4.481, 0.075, 9.444], [9.075, 10.092, 8.624], [0.086, 8.302, 0.367], [5.443, 8.372, 6.217], [3.43, 8.295, 0.094], [5.737, 6.661, 0.192], [1.347, 4.146, 3.314], [8.821, 7.722, 2.509], [0.277, 6.537, 5.155], [6.035, 4.053, 0.872], [3.455, 4.56, 10.228], [1.921, 8.961, 5.491], [1.55, 10.0, 10.037]]}}, "structure_relaxed_by_dft": {"cubic_cell_side_angstrom": 10.519, "positions_angstrom": {"Al": [[1.852, 3.632, 6.601], [9.465, 3.045, 5.368], [0.111, 10.036, 0.556], [6.118, 3.206, 5.779], [3.146, 10.437, 0.027], [6.725, 1.497, 3.141], [10.195, 4.032, 2.732], [3.08, 2.93, 9.525], [4.915, 10.054, 2.937], [7.328, 2.892, 0.474], [9.904, 5.832, 6.483], [3.614, 1.639, 1.98], [10.025, 0.83, 7.794], [2.446, 0.972, 6.847], [2.398, 2.909, 4.115], [10.163, 2.962, 10.306], [9.82, 6.974, 1.188], [0.93, 5.288, 9.033], [9.416, 1.283, 2.257], [8.428, 8.867, 7.487], [3.627, 7.924, 1.904], [3.692, 8.72, 5.674], [0.965, 8.823, 6.902], [7.565, 5.007, 4.62], [3.008, 6.58, 7.52], [1.707, 8.134, 9.951], [5.622, 1.362, 8.722], [9.221, 0.452, 4.796], [7.875, 0.005, 9.894], [8.386, 5.424, 9.339]], "Hf": [[5.267, 4.967, 9.667], [6.003, 10.361, 6.217], [7.019, 7.526, 1.464], [6.233, 6.534, 6.879], [1.767, 9.835, 3.535], [5.252, 4.571, 2.663]], "Lu": [[5.437, 8.584, 9.362], [2.082, 4.903, 1.291], [2.164, 6.138, 4.292], [9.222, 7.975, 4.572]], "O": [[6.98, 1.565, 9.897], [5.775, 1.835, 6.832], [9.098, 4.472, 3.971], [1.129, 3.844, 9.993], [0.069, 4.102, 6.29], [4.613, 6.489, 8.265], [1.536, 6.395, 10.2], [7.981, 9.554, 5.854], [3.596, 3.377, 2.491], [10.517, 5.49, 1.723], [5.375, 8.47, 2.205], [7.83, 2.363, 2.024], [8.162, 6.288, 5.823], [9.843, 5.633, 8.326], [6.571, 10.273, 8.207], [1.772, 2.067, 5.626], [10.312, 2.73, 1.511], [10.403, 9.713, 4.523], [10.189, 1.958, 8.985], [6.744, 5.849, 3.17], [4.876, 2.96, 9.062], [1.015, 0.012, 7.34], [9.303, 1.4, 6.298], [0.454, 0.099, 2.166], [2.955, 1.742, 0.33], [5.333, 1.094, 2.056], [2.944, 4.226, 5.261], [7.822, 3.539, 5.794], [5.837, 4.99, 5.624], [2.673, 1.271, 3.453], [8.177, 0.361, 3.358], [1.996, 7.941, 8.106], [2.022, 5.151, 7.662], [3.357, 10.139, 1.791], [3.845, 10.384, 6.544], [6.901, 5.15, 8.399], [6.007, 3.057, 3.945], [5.877, 0.318, 4.299], [3.823, 9.199, 4.008], [3.41, 6.926, 5.877], [1.973, 7.925, 2.699], [8.6, 3.864, 10.198], [9.121, 0.419, 0.584], [2.516, 2.444, 7.911], [3.757, 6.07, 2.419], [9.904, 2.012, 3.96], [9.908, 8.029, 6.946], [7.061, 9.12, 0.163], [7.282, 7.718, 8.125], [8.415, 6.532, 0.183], [4.458, 0.084, 9.406], [9.076, 10.057, 8.597], [0.074, 8.292, 0.349], [5.428, 8.374, 6.268], [3.421, 8.304, 0.092], [5.722, 6.645, 0.202], [1.34, 4.138, 3.328], [8.812, 7.719, 2.474], [0.267, 6.554, 5.107], [6.023, 4.047, 0.883], [3.445, 4.554, 10.221], [1.932, 8.92, 5.468], [1.541, 9.993, 10.016]]}}, "run_times": ["melt and quench on the learned potential PET-MAD-S 1.6 (with VASP's single points, to correct its pressure), 6 runs (98 to 103 atoms): 9,062 to 15,323 s each on 4 vCPUs (AMD EPYC).", "r²SCAN+rVV10 relaxation in VASP, 6 runs (98 to 103 atoms): 508 to 4,377 s each on 16 vCPUs (AMD EPYC, Intel Xeon).", "r²SCAN response to a field in VASP, 4 runs (98 to 101 atoms): 817 to 2,065 s each on 16 vCPUs (AMD EPYC, Intel Xeon).", "r²SCAN+rVV10 force constants in VASP, 4 runs (98 to 101 atoms): 532 to 788 s each on 16 vCPUs (AMD EPYC, Intel Xeon).", "r²SCAN+rVV10 elastic constants in VASP, 6 runs (98 to 103 atoms): 774 to 1,332 s each on 16 vCPUs (AMD EPYC, Intel Xeon).", "HSE06 levels in VASP, 4 runs (98 to 101 atoms): 236 to 289 s each on 16 vCPUs (AMD EPYC).", "r²SCAN optical spectrum in VASP, 4 runs (98 to 101 atoms): 398 to 541 s each on 16 vCPUs (AMD EPYC, Intel Xeon)."]}